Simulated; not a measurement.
{"formula": "SrPdGa2", "space_group": "Cmcm", "property": "relaxed structure and formation energy", "method": {"name": "r²SCAN", "program": "dft", "known_error": "On alloys and other crystals with few anions or none in our tests, it missed measured formation enthalpies by 0.05 eV per atom and volumes by 1.5% on average. Its competing phases and elements may have used any of our builds. Put on one zero, their energies agreed within 0.13 meV per atom in nine of ten, but about one magnetic run in fifty ended in another state."}, "notes": ["A learned potential took the relaxation's first steps, and DFT finished it. No distortion of lower symmetry was looked for, except any that an order of spins or orbitals brings, so the crystal may be unstable against one.", "The hull is built from a list of measured and predicted phases of these elements, in the same method. Most of those were relaxed by a learned potential and then loosely by DFT, which in a few left the potential's cell as it was.", "In our tests the cohesive energies of 22 transition metals missed by 0.4 eV per atom on average, and a compound carries its elements' errors in proportion.", "The states at the Fermi level are averaged over about 0.1 eV.", "The formation energy is relative to fcc Sr (ferromagnetic in r²SCAN, unlike the real metal; the moments lower that metal by about 8 meV per Sr atom), fcc Pd (ferromagnetic in r²SCAN, unlike the real metal; the moments lower that metal by about 10 meV per Pd atom) and α-Ga.", "Our list of phases has no other structure of this formula, so none was compared."], "structure": {"cell": {"a": 4.224, "b": 11.177, "c": 7.38}, "sites": [["Sr", "4c", 0, 0.0522, 0.25], ["Pd", "4c", 0, 0.7794, 0.25], ["Ga", "8f", 0, 0.3287, 0.0587]], "relaxed_in": "r²SCAN", "before_relaxation": {"source": "a guess, made by putting other elements into another crystal's structure, and relaxing or resizing it with learned potentials", "space_group": "Cmcm", "cell": {"a": 4.216, "b": 11.192, "c": 7.324}, "sites": [["Sr", "4c", 0, 0.0525, 0.25], ["Pd", "4c", 0, 0.7777, 0.25], ["Ga", "8f", 0, 0.3308, 0.0594]]}}, "values": {"formation_energy_eV_per_atom": -0.666, "energy_above_hull_meV_per_atom": 41, "cohesive_energy_eV_per_atom": 3.56, "band_gap_eV": 0.0, "states_at_fermi_level_per_eV_per_atom": 0.45, "unenhanced_sommerfeld_coefficient_mJ_per_K2_per_mol_of_atoms": 1.07, "density_g_per_cm3": 6.36, "volume_Å3_per_atom": 21.78, "magnetic_order": "none", "dimensions_of_bonding": 3, "is_polar": false, "nearest_neighbours_Å": {"Pd–Ga": 2.58, "Sr–Pd": 3.05}, "neighbours": {"Sr": "3 Pd (1 at 3.05 and 2 at 3.30 Å), 10 Ga (4 at 3.38, 2 at 3.40 and 4 at 3.56 Å) and 2 Sr at 3.87 Å", "Pd": "6 Ga (2 at 2.58 and 4 at 2.60 Å) and 3 Sr (1 at 3.05 and 2 at 3.30 Å)", "Ga": "3 Pd (1 at 2.58 and 2 at 2.60 Å), 3 Ga (1 at 2.82 and 2 at 2.88 Å) and 5 Sr (2 at 3.38, 1 at 3.40 and 2 at 3.56 Å)"}, "lowest_mixture_of_other_formulas": [{"formula": "SrGa2", "space_group": "P6/mmm", "share_of_atoms": 0.5, "formation_energy_eV_per_atom": -0.602, "structure_is_from": "the Materials Project"}, {"formula": "SrPd3Ga2", "space_group": "P6/mmm", "share_of_atoms": 0.5, "formation_energy_eV_per_atom": -0.812, "structure_is_from": "OQMD"}], "energy_above_that_mixture_meV_per_atom": 41}, "notes_on_the_results": {"notes": ["The relaxed crystal is itself among the listed phases, one built by analogy with a form of SrPdIn₂.", "No moments survive from a start with parallel spins."]}, "run_times": {"relaxation_and_ground_state": ["The learned potential PET-MAD, first guess at the structure, which DFT may not use (8 atoms): 12 s on 4 vCPUs (AMD EPYC).", "r²SCAN single point, 4 runs (8 atoms): from 8 s (48 k-points, spin-polarised) to 18 s (540 k-points) on 4 vCPUs (AMD EPYC), summing to 52 s.", "r²SCAN relaxation, 2 runs (8 atoms): 12 s (240 k-points, 7 steps) and 12 s (540 k-points, 5 steps) on 16 vCPUs (AMD EPYC).", "r²SCAN single point with band energies (8 atoms, 300 k-points, bands at 244 k-points): 9 s on 16 vCPUs (AMD EPYC).", "Together these used 13 vCPU-minutes."]}}